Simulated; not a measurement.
{"series": "As on Cd's site in different crystals", "what_changes": "the host, in order of its band gap", "about": "These values are gathered from the members' own records, and the series may have further members that aren't given here. A pair of members is compared in the methods that have both. The methods disagree on it if two put it in opposite orders, each by more than any stated margin, and it's otherwise too close to tell if one is within that margin. Signs are counted likewise. A percentage is null where the mean size is within the margin. Agreement between methods doesn't show that they're right.", "quantities": [{"quantity": "the donor level, at which it stops being positive, in eV below the conduction-band bottom", "methods_and_checks": ["Each member is one guest atom in a supercell at one k-point, corrected for the cell's size, and usually by a larger cell in r²SCAN, which in narrow gaps has four. With VASP its structures were searched for in PBEsol and relaxed in r²SCAN, with rVV10 where that is named. The hybrids HSE06 and DD-RSH-CAM, in our DFT code, start mainly from those and from each other's, and r²SCAN's levels are set against HSE06's band edges, so the three aren't independent. Spin–orbit coupling is left out. Where an element has several sites, members may be on different ones. A value that isn't settled is left out, and the members' own records have further doubts. On 104 measured levels r²SCAN was 14% of the gap off on average, which passed our mark. It missed on 3d metals on a site and in Ge. On 105 measured levels HSE06 was 13% of the gap off on average, which passed our mark. It missed on 3d metals on a site, on interstitials and in Ge. On 98 measured levels DD-RSH-CAM was 16% of the gap off on average, which passed our mark. It missed on 3d metals on a site, on interstitials, in Ge, on single acceptors, on interstitial hydrogen and on 3d metals. The tests of the method as it's run here weren't blind: the calculation, and our rules for which values count, were refined after results on those cases had been seen, though nothing was fitted to them. In earlier blind tests against measurement, all three passed our mark on hydrogen and missed it on single donors, and r²SCAN passed it on 3d metals and missed it on single acceptors. A level in the gap is never negative, so the tally of signs says nothing here."], "members": [{"member": "CdSe (P6_3mc)", "note": "A hydrogen-like model gives it in HSE06. It rests on a trapped carrier's orbital in r²SCAN+rVV10.", "r²SCAN+rVV10": 0.15, "HSE06": 0.02, "DD-RSH-CAM": 0.23}, {"member": "CdTe (F-43m)", "note": "It rests on a trapped carrier's orbital in r²SCAN+rVV10.", "r²SCAN+rVV10": 0.48, "HSE06": 0.32, "DD-RSH-CAM": 0.53}, {"member": "CdS (F-43m)", "note": "It rests on a trapped carrier's orbital in r²SCAN.", "r²SCAN": 0.45, "HSE06": 0.18, "DD-RSH-CAM": 0.38}, {"member": "CdS (P6_3mc)", "r²SCAN+rVV10": 0.36, "HSE06": 0.3, "DD-RSH-CAM": 0.5}, {"member": "Mg3CdTe4 (P-43m)", "r²SCAN+rVV10": 1.13, "HSE06": 1.14, "DD-RSH-CAM": 1.46}], "agreement": {"margin": 0.05, "all methods": {"on_each_member's_sign": {"agree": 4, "disagree": 0, "too_close_to_tell": 1}, "on_each_pair's_order": {"agree": 9, "disagree": 0, "too_close_to_tell": 1}}, "DD-RSH-CAM against HSE06": {"on_each_member's_sign": {"agree": 4, "disagree": 0, "too_close_to_tell": 1}, "on_each_pair's_order": {"agree": 9, "disagree": 0, "too_close_to_tell": 1}, "mean_difference": 0.228, "mean_absolute_difference_as_percent_of_the_mean_size": 58.2, "mean_absolute_difference_in_changes_between_members_as_percent_of_their_mean_size": 10.5}, "r²SCAN+rVV10 against HSE06": {"on_each_member's_sign": {"agree": 3, "disagree": 0, "too_close_to_tell": 1}, "on_each_pair's_order": {"agree": 5, "disagree": 0, "too_close_to_tell": 1}, "mean_difference": 0.085, "mean_absolute_difference_as_percent_of_the_mean_size": 20.2, "mean_absolute_difference_in_changes_between_members_as_percent_of_their_mean_size": 17.2}}}, {"quantity": "the acceptor level, at which it turns negative, in eV above the valence-band top", "methods_and_checks": ["Each member is one guest atom in a supercell at one k-point, corrected for the cell's size, and usually by a larger cell in r²SCAN, which in narrow gaps has four. With VASP its structures were searched for in PBEsol and relaxed in r²SCAN, with rVV10 where that is named. The hybrids HSE06 and DD-RSH-CAM, in our DFT code, start mainly from those and from each other's, and r²SCAN's levels are set against HSE06's band edges, so the three aren't independent. Spin–orbit coupling is left out. Where an element has several sites, members may be on different ones. A value that isn't settled is left out, and the members' own records have further doubts. On 104 measured levels r²SCAN was 14% of the gap off on average, which passed our mark. It missed on 3d metals on a site and in Ge. On 105 measured levels HSE06 was 13% of the gap off on average, which passed our mark. It missed on 3d metals on a site, on interstitials and in Ge. On 98 measured levels DD-RSH-CAM was 16% of the gap off on average, which passed our mark. It missed on 3d metals on a site, on interstitials, in Ge, on single acceptors, on interstitial hydrogen and on 3d metals. The tests of the method as it's run here weren't blind: the calculation, and our rules for which values count, were refined after results on those cases had been seen, though nothing was fitted to them. In earlier blind tests against measurement, all three passed our mark on hydrogen and missed it on single donors, and r²SCAN passed it on 3d metals and missed it on single acceptors. A level in the gap is never negative, so the tally of signs says nothing here."], "members": [{"member": "CdSe (P6_3mc)", "note": "None is counted, though there may be one, in each method."}, {"member": "CdTe (F-43m)", "note": "None is counted, though there may be one, in r²SCAN+rVV10.", "HSE06": 1.54, "DD-RSH-CAM": 1.75}, {"member": "CdS (F-43m)", "note": "None is counted, though there may be one, in each method."}, {"member": "CdS (P6_3mc)", "note": "None was found in r²SCAN+rVV10 and HSE06. None is counted, though there may be one, in DD-RSH-CAM."}, {"member": "Mg3CdTe4 (P-43m)", "r²SCAN+rVV10": 2.05, "HSE06": 1.98, "DD-RSH-CAM": 2.31}], "agreement": {"margin": 0.05, "all methods": {"on_each_member's_sign": {"agree": 2, "disagree": 0}, "on_each_pair's_order": {"agree": 1, "disagree": 0}}, "DD-RSH-CAM against HSE06": {"on_each_member's_sign": {"agree": 2, "disagree": 0}, "on_each_pair's_order": {"agree": 1, "disagree": 0}, "mean_difference": 0.27, "mean_absolute_difference_as_percent_of_the_mean_size": 15.3, "mean_absolute_difference_in_changes_between_members_as_percent_of_their_mean_size": 27.3}}}, {"quantity": "formation energy from the elements at 0 K, with the Fermi level in mid-gap, in eV", "methods_and_checks": ["The guest comes from its element at 0 K, and any atom that it replaces returns to its own, so no compound limits their chemical potentials. The Fermi level is in the middle of HSE06's gap, and each method has its own lowest charge there. The elements have r²SCAN's structures and magnetic orders in each method, but for weak moments and moves worth under 0.05 eV, and any change that r²SCAN found in a larger supercell is added in each. Unless it's noted otherwise, the r²SCAN and rev-vdW-DF2 values are VASP's, shifted by our DFT code's difference from it on single points in r²SCAN. The HSE06 value comes from the same code and supercells as its levels, with no dispersion forces. The rev-vdW-DF2 value comes from single points in VASP on r²SCAN's structures and spins, at each charge within 0.5 eV of the lowest in r²SCAN. HSE06's and rev-vdW-DF2's formation energies haven't been checked against measurements."], "members": [{"member": "CdSe (P6_3mc)", "r²SCAN+rVV10": 2.19, "HSE06": 2.25, "rev-vdW-DF2": 1.64}, {"member": "CdTe (F-43m)", "r²SCAN+rVV10": 2.23, "HSE06": 2.36, "rev-vdW-DF2": 1.77}, {"member": "CdS (F-43m)", "r²SCAN": 2.34, "HSE06": 2.37, "rev-vdW-DF2": 1.75}, {"member": "CdS (P6_3mc)", "r²SCAN+rVV10": 2.38, "HSE06": 2.44, "rev-vdW-DF2": 1.83}, {"member": "Mg3CdTe4 (P-43m)", "r²SCAN+rVV10": 2.44, "HSE06": 2.59, "rev-vdW-DF2": 1.98}], "agreement": {"margin": 0.1, "all methods": {"on_each_member's_sign": {"agree": 5, "disagree": 0}, "on_each_pair's_order": {"agree": 5, "disagree": 0, "too_close_to_tell": 5}}, "rev-vdW-DF2 against HSE06": {"on_each_member's_sign": {"agree": 5, "disagree": 0}, "on_each_pair's_order": {"agree": 7, "disagree": 0, "too_close_to_tell": 3}, "mean_difference": -0.608, "mean_absolute_difference_as_percent_of_the_mean_size": 25.3, "mean_absolute_difference_in_changes_between_members_as_percent_of_their_mean_size": 7.9}, "r²SCAN+rVV10 against HSE06": {"on_each_member's_sign": {"agree": 4, "disagree": 0}, "on_each_pair's_order": {"agree": 3, "disagree": 0, "too_close_to_tell": 3}, "mean_difference": -0.1, "mean_absolute_difference_as_percent_of_the_mean_size": 4.1, "mean_absolute_difference_in_changes_between_members_as_percent_of_their_mean_size": 30.9}}}]}